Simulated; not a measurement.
{"formula": "MgTe", "space_group": "P6_3/mmc", "property": "point defect", "of": {"defect": "Co on Mg's site"}, "method": {"name": "r²SCAN+rVV10 supercell at one k-point, searched from several starting structures in PBEsol, corrected for its size, and set against HSE06's band edges", "program": "VASP 6.6.1, with our DFT code for the band edges and the permittivity, and pydefect 0.10.1 for the correction", "known_error": "Twenty-nine levels of Ti to Cu, nearly all in tetrahedral semiconductors, were 0.2 eV from measured ones on average, but both in gaps of over 3.5 eV were 0.8 too high; formation energies were 0.5 eV off for Schottky and Frenkel pairs, nearly all in halides, and a like calculation of neutral oxygen vacancies was 0.8 eV off."}, "notes": ["Charges from +3 to −1 were calculated, in a supercell of 48 atoms whose images lie 10.8 Å apart. There, at one mean-value k-point, away from Γ, VASP relaxed 22 defect structures with PBEsol, and then, with r²SCAN+rVV10, the best at each charge that the defect held. A relaxation stops, often at its first step in the second functional, once it is predicted to gain under 4 meV more in the first or 8 meV in the second, and that gain is counted. One that runs out of steps may have up to 50 meV left. The size correction (after Kumagai and Oba) uses a static permittivity of 16.5 to 19.9 by axis.", "Where Co has a partly filled d or f shell, its levels are less sure, since r²SCAN misplaces such a shell.", "The remaining notes are on the crystal's structure and ground state.", "The gap in r²SCAN+rVV10 is typically 20 to 30% too narrow, by our tests.", "With spin–orbit coupling a gap in r²SCAN+rVV10 is usually too narrow, so it needn't be nearer the real one than the gap without."], "caution": "Some of these results are doubtful; see the notes after them.", "structure": {"cell": {"a": 4.191, "c": 6.839}, "sites": [["Mg", "2a", 0, 0, 0], ["Te", "2c", "1/3", "2/3", 0.25]], "relaxed_in": "r²SCAN+rVV10", "starting_structure": "a calculated one from the Open Quantum Materials Database"}, "values": {"host_band_gap_eV": 1.51, "stable_charges": [1, 0, -1], "transition_levels": [{"charges": "+1/0", "above_valence_band_eV": 0.01, "below_conduction_band_eV": 1.49}, {"charges": "0/-1", "above_valence_band_eV": 1.08, "below_conduction_band_eV": 0.42}], "formation_energy_with_fermi_level_at_valence_band_top_eV": {"+1": 0.91, "0": 0.92, "-1": 2.01}, "formation_energy_with_fermi_level_in_mid_gap_eV": 0.92, "growth_for_these_energies": {"favours_the_defect": "most", "chemical_potentials_from_elements_at_0_K_eV": {"Co": 0.0, "Mg": -1.72}, "in_equilibrium_with": ["elemental Co", "solid CoTe₂ from the Materials Project"]}, "unpaired_electrons": {"+1": 0, "0": 3, "-1": 2}, "capture_of_a_carrier": {"charge_before": -1, "captures": "hole", "zero_phonon_line_eV": 1.09, "relaxation_energy_eV": 0.25, "mean_phonon_energy_meV": 21, "huang_rhys_factor": 11.7, "classical_barrier_to_nonradiative_capture_eV": 0.69, "emission_peak_if_radiative_eV": 0.83, "emission_width_at_300_K_eV": 0.28}}, "ground_state": {"method": "r²SCAN+rVV10", "program": "our DFT code", "energy_above_hull_meV_per_atom": 23, "magnetic_order": "none"}, "notes_on_the_results": {"notes": ["Aligned by the mean electrostatic potential, HSE06's valence-band top lies 0.25 eV below r²SCAN+rVV10's, and its conduction-band bottom 0.09 eV below r²SCAN+rVV10's, whose gap is 1.34 eV with the supercell's settings. These values leave out spin–orbit coupling, which narrows the ground state's gap by 0.25 eV. Unless it is said below, a deep level stays put while those edges move, so its depth changes by that edge's shift.", "At a charge of +1, it has 6 Te at 2.75 Å and 2 Mg at 3.46 Å, where Mg had 6 Te at 2.96 Å and 2 Mg at 3.42 Å. At a charge of 0, with three unpaired electrons and 89% of the atoms' spin on one Co, it has 6 Te at 2.91 Å and 2 Mg at 3.38 Å, where Mg had 6 Te at 2.96 Å and 2 Mg at 3.42 Å. At a charge of −1, with two unpaired electrons and 97% of the atoms' spin on one Co, it has 6 Te at 2.91 to 2.94 Å and 2 Mg at 3.28 Å, where Mg had 6 Te at 2.96 Å and 2 Mg at 3.42 Å.", "At a charge of −1 the defect can capture a hole from the valence-band top, which frees 1.09 eV. The atoms then move, by 1.4 amu^½ Å in mass-weighted distance, and give 0.25 eV to phonons, so the emission peaks at 0.83 eV. Of that relaxation, 0.14 eV is the correction for the cell's size, mostly for the ions' polarisation beyond it. The motion and its forces are only those within the cell. By the forces that set off that motion, the phonons' mean energy is 21 meV, and so the Huang–Rhys factor is 12. That makes the band 0.17 eV wide at half its height in the cold, and 0.28 eV at 300 K. The two states' parabolas cross 0.69 eV up, which is the classical barrier to capture without light. Any error in HSE06's gap passes into these energies. Stiff modes rule the phonons' mean energy, so the Huang–Rhys factor is a lower bound. This isn't the light of a transition within Co's own d or f shells, which wasn't calculated. In our tests in GaN, this method's emission peaks were 0.15 to 0.9 eV too low.", "The level (+1/0) lies inside r²SCAN's own valence band, and would leave the gap if it moved with that edge to HSE06's. The level (+1/0) lies so near the valence-band top that the charge +1 may not be stable. Only the nearest neighbours are listed, so longer bonds may be left out.", "The remaining notes are on the crystal's structure and ground state.", "The crystal lies 23 meV per atom above another structure of this formula, a measured one (COD 1538744) in space group P6_3mc."]}, "run_times": {"this_property": ["Our DFT code, r²SCAN single point, 2 runs (4 atoms): 4 s (144 k-points) and 6 s (486 k-points) on 4 vCPUs (AMD EPYC).", "Our DFT code, r²SCAN single point with band energies, 3 runs (4 atoms): from 3 s (144 k-points, bands at 21 k-points) to 7 s (144 k-points, bands at 65 k-points) on 4 vCPUs (AMD EPYC), summing to 15 s.", "Our DFT code, HSE06 single point with band energies (4 atoms, 196 k-points, bands at 2 k-points): 23 s on 16 vCPUs (AMD EPYC).", "Our DFT code, r²SCAN DFPT Γ-point phonons, permittivity and Born charges with their ground state (4 atoms, 196 k-points, 600-point k-mesh for the density and further k-points of its own for the field's response): 49 s on 4 vCPUs (AMD EPYC).", "pydefect, finite-size charge corrections, 27 runs: 2 to 3 s each on 4 vCPUs, summing to 58 s.", "Its runs, timed or not, include those on the perfect crystal, and any on an element, but not those behind its hull of competing phases."]}}